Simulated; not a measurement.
{"formula": "MnFeGe", "space_group": "Pmmn", "property": "surface energy and work function", "of": {"face": "(0 1 0)", "termination": "MnFeGe, with MnFeGe at 2.01 Å beneath it as cut"}, "method": {"name": "r²SCAN on a slab", "program": "dft", "known_error": "In our r²SCAN tests on four faces of Fe and Ni, work functions were 0.25 to 1.0 eV too low, and Fe's mean surface energy matched measurement; other magnets' are untested."}, "notes": ["The slab was started in the crystal's magnetic order, and no other was tried at the face.", "The surface stress is rough: in our test on one face of a metal, it went from 0.8 to 1.9 N/m with the mesh and the thickness.", "The moments are sizes, for each element's outermost atoms, however deep those lie. Each is within a sphere whose radius is about 0.4 of its atom's shortest bond, so a change in that bond at the face changes the value by that alone.", "The cut breaks 19.5 Mn–Ge (2.61 Å), 9.7 Fe–Fe (2.56 Å), 9.7 Fe–Ge (2.55 Å) and 9.7 Mn–Mn (3.18 Å) bonds per nm², for the two new faces together.", "The slab is bare and stoichiometric. A learned potential (PET-OMat) chose its cut and starting positions, from which r²SCAN relaxed it. A reconstruction may have been missed, and no other thickness was tried.", "The remaining notes are on the crystal's structure and ground state.", "r²SCAN can give a metal moments that are too large, or that the real one lacks, and can choose the wrong order.", "r²SCAN's large moments on Mn made several metals' volumes over 5% too large in our tests."], "caution": "The crystal's structure or ground state is in some doubt; see the notes after the results.", "values": {"surface_energy_J_per_m2": 1.72, "work_function_eV": 4.51, "tensile_surface_stress_averaged_over_directions_N_per_m": 1.2, "outer_atoms_move_out_from_slab_middle_A": {"Mn": -0.11, "Fe": -0.09, "Ge": 0.18}, "moment_within_spheres_of_topmost_atoms_μB": {"Mn": 3.89, "Fe": 2.81}, "their_moment_within_spheres_in_the_crystal_μB": {"Mn": 3.59, "Fe": 2.61}}, "structure": {"origin_choice": 2, "cell": {"a": 3.089, "b": 4.027, "c": 6.647}, "sites": [["Mn", "2a", 0.25, 0.25, 0.1437], ["Fe", "2b", 0.25, 0.75, 0.5272], ["Ge", "2a", 0.25, 0.25, 0.7616]], "relaxed_in": "r²SCAN", "starting_structure": "a calculated one from the Alexandria database", "slab": {"atoms": 36, "thickness_A": 12.1, "surface_cell": {"a": 3.09, "b": 13.29, "gamma": 90.0}}}, "ground_state": {"method": "r²SCAN", "program": "dft", "energy_above_hull_meV_per_atom": 0, "magnetic_order": "antiferromagnetic"}, "notes_on_the_results": {"notes": ["The remaining notes are on the crystal's structure and ground state.", "Against the structure on which the magnetic orders were first compared, the lowest one's relaxation strains the crystal by up to 3.7% and shifts atoms by up to 0.06 Å."]}, "run_times": {"this_property": ["The learned potential PET-OMat, first guess at the structure, which DFT may not use (12 atoms): 7 s on 4 vCPUs (AMD EPYC).", "The learned potential PET-OMat, screening and relaxations of candidate slabs, 3 runs (at most 96 atoms): from 54 s (1 face) to 1.9 min (12 faces) on 16 vCPUs, summing to 4.0 min.", "r²SCAN relaxation in a fixed cell, 4 runs (spin-polarised, cell with vacuum, 5 steps): from 35 s (12 atoms, 108 k-points) to 94 s (48 atoms, 27 k-points) on 16 vCPUs, summing to 3.8 min.", "r²SCAN single point, 7 runs (spin-polarised): from 15 s (12 atoms, 1,260 k-points) to 1.7 min (48 atoms, 70 k-points, cell with vacuum) on 16 vCPUs, summing to 7.2 min.", "Together these used 4.0 vCPU-hours.", "These runs were for 4 cuts of its faces together."]}}